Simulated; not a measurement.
{"material": "amorphous Si₅₂Al₃₅B₁₃ oxide", "nominal_atomic_percent": {"Al": 12.68, "B": 4.71, "O": 63.77, "Si": 18.84}, "how_its_cells_were_made": "The learned potential PET-MAD-S 1.6 cooled 6 melts of about 101 atoms (starting temperature 4300 to 4500 K) at 120 K/ps, with its pressure corrected to DFT's, to 45% of their starting temperature, and then to 300 K in a few ps. VASP, in r²SCAN+rVV10 without spin, then relaxed each glass's atoms and volume at 0 K. Springs kept the hot anions from pairing. So fast a quench leaves more disorder than a real glass has, and the composition may really crystallise or unmix.", "cell": "Number 1 of 6. One cell's values scatter about the glass's.", "atoms_in_the_cell": {"Al": 13, "B": 5, "O": 65, "Si": 19}, "structure": {"method": "A learned potential's quench, last relaxed in r²SCAN+rVV10 by our DFT code.", "cubic_cell_side_angstrom": 11.131, "positions_angstrom": {"Al": [[10.49, 2.68, 6.83], [6.63, 5.47, 9.03], [10.34, 8.28, 6.93], [3.94, 0.51, 6.79], [6.7, 10.93, 9.84], [2.3, 9.55, 10.16], [5.94, 5.29, 6.16], [0.23, 2.23, 1.27], [7.03, 7.89, 0.23], [3.67, 3.8, 8.19], [4.83, 9.6, 0.28], [3.18, 9.79, 4.06], [8.83, 7.25, 8.93]], "B": [[1.73, 1.86, 7.29], [11.03, 8.02, 10.6], [7.92, 3.26, 5.51], [4.43, 4.35, 10.49], [5.8, 1.89, 7.44]], "O": [[10.98, 9.82, 7.39], [5.93, 1.65, 1.63], [5.62, 6.47, 4.96], [4.27, 6.08, 2.78], [1.67, 5.96, 7.31], [4.45, 5.33, 0.35], [1.07, 8.34, 10.07], [11.09, 7.6, 0.92], [6.9, 5.91, 7.41], [4.5, 2.22, 7.68], [2.95, 10.15, 0.56], [9.44, 2.31, 9.04], [3.04, 0.01, 3.03], [0.56, 5.28, 9.58], [2.74, 7.36, 1.11], [7.29, 10.61, 8.25], [3.93, 8.83, 9.83], [10.75, 3.09, 2.65], [3.01, 6.61, 5.1], [1.04, 0.73, 1.49], [2.94, 4.17, 9.95], [6.69, 3.77, 5.67], [6.77, 2.22, 8.29], [11.01, 7.58, 5.54], [1.36, 5.25, 0.88], [5.02, 4.77, 9.21], [10.74, 4.29, 7.3], [2.35, 0.98, 6.5], [7.97, 4.36, 9.23], [3.38, 1.58, 0.92], [4.28, 8.49, 3.79], [9.82, 1.38, 0.66], [1.03, 6.77, 3.12], [5.32, 7.72, 0.83], [5.15, 0.39, 10.52], [1.73, 10.78, 9.08], [8.55, 8.38, 7.51], [1.57, 9.14, 4.23], [10.31, 6.77, 7.98], [5.87, 0.98, 6.39], [8.65, 2.93, 6.76], [9.75, 0.81, 3.26], [2.1, 3.06, 7.72], [7.86, 0.88, 10.45], [7.41, 6.82, 9.95], [10.32, 11.11, 9.58], [3.54, 7.7, 7.46], [8.56, 2.98, 4.35], [0.37, 1.4, 7.68], [10.21, 8.38, 3.29], [7.83, 10.98, 1.82], [5.96, 8.38, 8.02], [4.11, 5.05, 6.87], [10.06, 9.96, 1.29], [5.34, 10.22, 1.83], [6.53, 9.41, 10.66], [9.79, 8.07, 10.14], [10.87, 2.23, 5.22], [4.27, 10.34, 7.86], [6.84, 9.69, 5.84], [4.3, 10.64, 5.29], [6.45, 0.36, 3.91], [0.73, 3.01, 10.95], [8.34, 7.86, 1.39], [5.02, 3.11, 10.79]], "Si": [[5.92, 10.88, 5.26], [1.33, 6.7, 1.56], [4.21, 6.6, 1.26], [4.89, 1.7, 0.38], [0.28, 5.52, 8.0], [9.37, 1.13, 10.18], [2.57, 0.32, 1.56], [3.08, 6.35, 6.67], [1.43, 4.39, 10.61], [0.47, 8.0, 4.11], [7.15, 9.28, 7.39], [9.38, 0.2, 1.82], [0.3, 10.97, 8.4], [9.77, 8.44, 1.77], [10.03, 2.33, 3.87], [4.34, 6.95, 4.16], [8.15, 3.05, 8.39], [6.34, 0.22, 2.29], [4.42, 8.81, 8.25]]}}, "density": {"method": "The volume that VASP's r²SCAN+rVV10 gave after the learned potential's quench.", "known_error": "It was 4% from the measured density (root mean square) in 45 oxide glasses and dense films.", "g_per_cm3": 2.38}, "thermal_conductivity": {"method": "Calculated by the harmonic theory of Allen and Feldman, in r²SCAN+rVV10 without spin, by our plane-wave PAW DFT code. That relaxed the cell's atoms again at its volume, to 0.003 eV/Å, and found its force constants by perturbation theory, at 500 eV and Γ. They were interpolated to 4×4×4 wavevectors, with the long-ranged forces of the Born charges. A mode's diffusivity sums its couplings to the others by the heat flux, and we gave that sum's delta function a Gaussian's standard deviation of 1.5 meV, which is four spacings of the lower half of the modes. The modes have Bose–Einstein statistics, and the structure is frozen at every temperature. Anharmonicity, the long free paths of sound waves, any electrons' heat and a film's interfaces are left out.", "known_error": "It usually reads low, and it failed its check on films. For about 55 bulk oxide glasses at room temperature, it gave a median 0.8 of the measured value, and 0.65 to 1.1 for eight in ten. About a quarter of those were measured as diffusivities, which we multiplied by our own heat capacities. For 19 oxide and nitride films the median was 0.8 too, but that range was 0.5 to 1.6, and it predicted the changes between one laboratory's films no better than assuming none. In–Zn and In–Ga–Zn oxides read 0.45 to 0.75, and no oxide of Hf or Zr could be checked. Other temperatures are nearly unchecked, and the cold values can be much lower still, as Si₃N₄'s was at 100 K.", "at_300_k_w_per_m_k": 0.94, "along_x_y_and_z_at_300_k_w_per_m_k": [1.0, 0.819, 0.998], "by_temperature_w_per_m_k": {"100 K": 0.436, "150 K": 0.627, "200 K": 0.764, "250 K": 0.865, "300 K": 0.94, "400 K": 1.04, "500 K": 1.11, "600 K": 1.15}}, "dielectric_response": {"method": "Perturbation theory in r²SCAN+rVV10 by our DFT code, on a shifted 2×2×2 mesh, with the ions' part from the harmonic modes at Γ. One soft mode can dominate that part in a cell.", "known_error": "These weren't themselves checked against measurements. In 356 oxide cells both constants were a median 2% above those of a method in VASP, whose static constant erred by about 25% against measured oxides. That one was 1.6 to 1.8 times too high for five of nine films with much La or Zr, and only 0.4 to 0.6 of the four highest measured constants, those of Nb₂O₅, SrTa₂O₆, LaLuO₃ and a bismuth borate.", "electronic_dielectric_constant": 2.3, "static_dielectric_constant": 5.02, "mean_born_charges_e": {"Al": 2.72, "B": 2.29, "O": -1.66, "Si": 3.21}}, "run_times": ["r²SCAN+rVV10 relaxation, perturbation theory with a field and Allen–Feldman sums in our DFT code (102 atoms): 406 s on 16 vCPUs (AMD EPYC)."]}